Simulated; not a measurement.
{"formula": "Tl2FeSnF6", "space_group": "Pmmn", "property": "refractive index and optical absorption", "method": {"name": "r²SCAN+U by independent particles, moved to HSE06's gap, without excitons, local fields, phonons or spin–orbit coupling", "program": "dft", "known_error": "We have no test on magnets, and in our tests on 54 other crystals with direct gaps over 1.2 eV, it missed the refractive index measured below the gap by 3% on average."}, "notes": ["In a magnet one shift for all transitions is crude, and those within an ion's own shell, which colour many such crystals, are missing. Local fields would lower the index and the absorption most for light polarised perpendicular to its layers. In our tests on four layered semiconductors, that index less the one within the layers was 0.2 to 0.6 too high, so a large birefringence may be half the real one, and a small one many times too small or of the wrong sign. If p, d or f levels of Tl form a band edge, spin–orbit coupling mixes them, which can brighten a weak or forbidden transition, though not one that parity forbids, and can shrink the spread between polarisations.", "Spin–orbit coupling, which is left out, narrows the band gap by an estimated 0.15 eV, and may move the onsets by as much.", "The onsets share the error of HSE06's gap. In our tests on 44 magnetic insulators of 3d metals, HSE06 missed the measured gap, mostly an edge of absorption, by 0.7 eV on average, and was usually too wide.", "The remaining notes are on the crystal's structure and ground state.", "In our tests on five chlorides and bromides, the gap in r²SCAN with a U was up to 1.5 eV too narrow. We have tested no fluoride, whose gap may be several eV too narrow.", "With spin–orbit coupling a gap in r²SCAN+U is usually too narrow, so it needn't be nearer the real one than the gap without.", "r²SCAN+U can choose the wrong magnetic order, or give one to a crystal that really has none."], "caution": "The crystal's structure or ground state is in some doubt; see the notes after the results.", "values": {"refractive_index_at_long_wavelengths": 1.85, "electronic_permittivity": 3.42, "refractive_index_at_589_nm": 1.91, "refractive_index_at_589_nm_by_polarisation": {"along a": 1.95, "along b": 1.93, "along c": 1.85}, "birefringence_at_long_wavelengths": 0.081, "birefringence_at_589_nm": 0.103, "abbe_number": null, "onset_of_direct_absorption_at_1_per_μm_eV": 3.8, "onset_above_band_gap_eV": 1.5, "onset_of_direct_absorption_at_10_per_μm_eV": 4.49, "direct_absorption_at_589_nm_per_μm": 0, "efficiency_of_an_ideal_solar_cell_0.5_μm_thick_by_direct_absorption_percent": 2.2}, "structure": {"origin_choice": 2, "cell": {"a": 6.039, "b": 8.486, "c": 7.052}, "sites": [["Tl", "4e", 0.25, 0.5231, 0.2639], ["Fe", "2a", 0.25, 0.25, 0.8148], ["Sn", "2b", 0.25, 0.75, 0.7689], ["F", "4e", 0.25, 0.0032, 0.8535], ["F", "4f", -0.008, 0.25, 0.0185], ["F", "4f", 0.0075, 0.25, 0.6206]], "relaxed_in": "r²SCAN+U (U = 2.5 eV on Fe)", "starting_structure": "a calculated one from the Alexandria database"}, "ground_state": {"method": "r²SCAN+U", "program": "dft", "energy_above_hull_meV_per_atom": 62, "magnetic_order": "antiferromagnetic"}, "notes_on_the_results": {"notes": ["Every transition is moved up by 0.45 eV, which makes the least direct gap 2.31 eV, as in HSE06. That is also its band gap, to within 0.02 eV.", "The transition across r²SCAN+U's least direct gap is forbidden or nearly so: its Kane energy 2|p|²/m is under 0.01 eV. The first transition at that point whose mean Kane energy is 1 eV or more lies 2.62 eV higher.", "Direct absorption that is under 1 per μm, but can still matter in a thick piece, begins at the least direct gap of 2.31 eV.", "Some polarisation reaches 1 per μm at 3.78 eV, and at 3.96 eV all of them do, a spread of 0.18 eV. By axis, it is first reached at 3.78 eV along a, 3.96 eV along b and 3.83 eV along c.", "Up to 9 eV, the mean ε₂, smoothed by 0.1 eV, has peaks of 3.7 at 5.8 eV, 3.2 at 7.1 eV and 3.9 at 8.4 eV.", "The mean index rises by 0.0495 from 656 to 486 nm, for an Abbe number of 18.4, which doesn't count, since the crystal absorbs at or near those wavelengths.", "Sunlight (AM1.5G) offers 9.0 mA/cm² above the band gap of 2.30 eV, of which a film 500 nm thick on a mirror, with no reflection at its front, absorbs 1.2. With only the radiative loss of a perfect absorber with that gap, a film's efficiency would be 2.2%.", "The remaining notes are on the crystal's structure and ground state.", "The crystal's relaxation moved far from the starting structure.", "The ground state's band edges weren't searched for again with spin–orbit coupling, so its gap with that may be too wide."]}, "run_times": {"this_property": ["HSE06 single point with band energies, 2 runs (40 atoms, 12 k-points, bands at 5 k-points, spin-polarised): 87 s to 2.7 min each on 32 vCPUs (Intel Xeon).", "PBEsol+U single point, 2 runs (40 atoms, 4 k-points, spin-polarised): 13 to 19 s each on 4 vCPUs (Intel Xeon).", "PBEsol+U search for the lowest filling of the orbitals (40 atoms, 4 k-points, spin-polarised, light settings): 3.8 min on 4 vCPUs (Intel Xeon).", "r²SCAN+U single point with independent-particle optics (40 atoms, 54 k-points, 358 bands, k·p interpolation between the k-points, spin-polarised): 5.0 min on 16 vCPUs (Intel Xeon).", "r²SCAN+U single point with independent-particle optics (40 atoms, 54 k-points, 1 k-point for the optics, 81 empty bands, spin-polarised): 3.4 min on 16 vCPUs (Intel Xeon).", "Together these used 4.7 vCPU-hours."]}}